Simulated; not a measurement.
{"formula": "Ba2Ca2BiSbS", "space_group": "I4mm", "property": "electronic permittivity and Born charges", "method": {"name": "HSE06 perturbation theory, with the ions held, on the structure from r²SCAN+rVV10", "program": "dft", "known_error": "In our tests of HSE06 on 19 crystals without moments, the electronic permittivity was typically 2% from the measured one, and at worst 35% too low."}, "notes": ["The indices and the reflectance, at normal incidence, hold well below the gap and above the vibrations, and the polarisability is by Clausius and Mossotti's relation. A single permittivity is a mean over directions, and the single index and the reflectance follow from the mean electronic permittivity. The principal indices are listed lowest first, and the birefringence is their spread.", "Tensors have x along a and y in the plane of a and b, and a Born tensor is that of the atom at its site's listed position, with a row for each direction of the field. An element's sites are numbered in the structure's order.", "The structure's stability wasn't tested in HSE06.", "The remaining notes are on the crystal's structure and ground state.", "The ground state's two gaps alone don't show whether spin–orbit coupling has inverted the bands.", "Without spin–orbit coupling, the gap in r²SCAN+rVV10 of a compound of Pb, Bi or Po can be far wider than the real one, as it is in PbTe and Bi₂Te₃.", "With spin–orbit coupling a gap in r²SCAN+rVV10 is usually too narrow, unless the bands are inverted, so it needn't be nearer the real one than the gap without."], "caution": "Some of these results are doubtful; see the notes after them.", "values": {"electronic_permittivity": 8.58, "refractive_index": 2.93, "principal_refractive_indices": [2.806, 2.989, 2.989], "birefringence": 0.183, "reflectance_below_the_gap": 0.241, "electronic_polarisability_Å3_per_formula_unit": 42.4, "electronic_permittivity_tensor": [[8.93, 0, 0], [0, 8.93, 0], [0, 0, 7.87]], "born_charges_e": [{"site": "Ba1", "mean": 2.61, "tensor": [[2.59, 0, 0], [0, 2.59, 0], [0, 0, 2.63]]}, {"site": "Ba2", "mean": 2.56, "tensor": [[2.65, 0, 0], [0, 2.65, 0], [0, 0, 2.39]]}, {"site": "Ca", "mean": 2.3, "tensor": [[2.82, 0, 0], [0, 2.11, 0], [0, 0, 1.97]]}, {"site": "Bi", "mean": -3.27, "tensor": [[-3.42, 0, 0], [0, -3.42, 0], [0, 0, -2.96]]}, {"site": "Sb", "mean": -3.43, "tensor": [[-3.5, 0, 0], [0, -3.5, 0], [0, 0, -3.28]]}, {"site": "S", "mean": -3.06, "tensor": [[-3.23, 0, 0], [0, -3.23, 0], [0, 0, -2.73]]}]}, "structure": {"cell": {"a": 5.241, "c": 18.062}, "sites": [["Ba", "2a", 0, 0, 0], ["Ba", "2a", 0, 0, 0.3472], ["Ca", "4b", 0, 0.5, 0.1715], ["Bi", "2a", 0, 0, 0.8003], ["Sb", "2a", 0, 0, 0.5471], ["S", "2a", 0, 0, 0.1733]], "relaxed_in": "r²SCAN+rVV10", "starting_structure": "a calculated one from the Open Quantum Materials Database"}, "ground_state": {"method": "r²SCAN+rVV10", "program": "dft", "energy_above_hull_meV_per_atom": 0, "magnetic_order": "none"}, "notes_on_the_results": {"notes": ["Where the gap without exact exchange is narrow or closed, as it is here, HSE06's electronic permittivity can be far off.", "Spin–orbit coupling more than halves the gap in r²SCAN+rVV10, so these values, which leave it out, may be far off."]}, "run_times": {"this_property": ["HSE06 single point (7 atoms, 36 k-points): 18 s on 16 vCPUs (AMD EPYC).", "HSE06 DFPT permittivity and Born charges with their ground state (7 atoms, 36 k-points, 864-point k-mesh for the field's response in a reduced basis, 2,048-point k-mesh for the sum of the electric susceptibility, 18-point k-mesh for the exact exchange in that response): 23 min on 32 vCPUs (AMD EPYC).", "Together these used 12 vCPU-hours."]}}